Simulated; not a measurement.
{"formula": "FeOCl", "space_group": "Pmmn", "property": "the paramagnet's gap, local moment and mass enhancement, from its frontier d bands alone", "method": {"name": "DMFT on the frontier bands, starting from the crystal as relaxed in r²SCAN+U+rVV10 (U = 2.5 eV on Fe)", "program": "w2dynamics 1.1.5; Quantum ESPRESSO 7.5; our DFT code; TRIQS 4.0.2", "settings": {"bands": "r2scan", "kelvin": 600}, "run_in": "r²SCAN+DMFT on the frontier bands at 600 K", "in_general": "Dynamical mean-field theory, by quantum Monte Carlo without magnetic order, on only the r²SCAN d bands at the Fermi level, which must stand apart. U and J come from the constrained RPA, raised by 15% (PBEsol's by 30%) where only some d orbitals count. Only density–density terms are kept. Correlations between atoms, spin–orbit coupling and other bands, which may narrow a gap, are left out. Quantum ESPRESSO gives the bands, our DFT code U and J, w2dynamics the impurity's solution, and TRIQS the lattice sums. Our own scripts choose the bands, run the loop, fit the self-energy, and derive gaps, masses and γ."}, "structure": {"origin_choice": 2, "cell": {"a": 3.297, "b": 3.779, "c": 7.9}, "sites": [["Fe", "2a", 0.25, 0.25, 0.1155], ["O", "2b", 0.25, 0.75, 0.048], ["Cl", "2b", 0.25, 0.75, 0.668]], "relaxed_in": "r²SCAN+U+rVV10 (U = 2.5 eV on Fe)", "starting_structure": "a measured one from the Crystallography Open Database"}, "values": {"paramagnet's_state_by_DMFT_on_the_frontier_bands_(insulator_semimetal_bad_metal_damped_metal_or_Fermi_liquid)": null, "paramagnet's_gap_by_DMFT_on_the_frontier_bands_in_eV": null, "gap_clear_of_the_other_bands_in_DMFT_on_the_frontier_bands": null, "mass_enhancement_by_DMFT_on_the_frontier_bands": null, "electronic_heat_capacity_coefficient_γ_by_DMFT_on_the_frontier_bands_per_formula_unit_in_mJ/(mol_K²)": null, "paramagnet's_lasting_local_moment_along_one_axis_by_DMFT_on_the_frontier_bands_in_μB": null, "instantaneous_local_moment_along_one_axis_by_DMFT_on_the_frontier_bands_in_μB": null}, "notes_on_the_results": {"notes": ["DMFT of the paramagnet at 600 K, by w2dynamics and TRIQS on Fe's d bands alone, which in Quantum ESPRESSO's r²SCAN (with PBEsol's pseudopotentials) without spin are 3.53 eV wide and hold 5 electrons in five orbitals on each Fe. The constrained RPA, by our DFT code, gives U = 4.2 and J = 0.49 eV. Without spin, r²SCAN split the d orbitals of the high-spin salts Li₆MnCl₈, MnPS₃ and CoCl₂ about twice as far as PBEsol did. With five electrons that lowers the cost of moving one, and can give a false low spin.", "The loop did not settle: the Monte Carlo's chains were in different spin states of Fe. That happens close to a Mott transition or a change of spin state, and in a lightly doped Mott insulator. The state and numbers below are only those of its last iterations, and don't count as results.", "The paramagnet is an insulator, with a gap of 1.8 eV, where the bands have none. That counts these bands alone. In r²SCAN the nearest others lie 1.7 eV below the Fermi level and 5.7 eV above it, which is outside the gap if it opens evenly about that level.", "The number of electrons on each Fe fluctuates by ±0.27. Electrons in each orbital, lowest level first (x lies along a, and z at right angles to a and b): 1.98; dxy 1.99; dyz 1.00; dxz 0.01; 0.02. The bands have 1.84, 1.70, 1.27, 0.06 and 0.13.", "Its moment is 1.03 μB at any instant, as a root mean square along one axis, and 0.99 μB of that lasts rather than being screened. The ground state has 3.9 μB, so its atoms were probably relaxed for another spin state than this one. The states peak at roughly −1.4 and +2.8 eV from the middle of the gap."]}, "run_times": {"this_calculation": ["Quantum ESPRESSO, r²SCAN ground state and orbital-projected bands (6 atoms): 2.1 min on 16 vCPUs (AMD EPYC)."]}}